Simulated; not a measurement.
{"formula": "LaBi3Mn4O12", "space_group": "Pm", "property": "magnetic ordering temperature, exchange couplings and magnons", "method": {"name": "r²SCAN+U (U = 1.7 eV on Mn) fit to collinear orders' energies, with a classical Monte Carlo", "program": "The DFT code and UppASD 6.0.2", "known_error": "On oxides and fluorides with a U it was mostly too low, and came within a quarter of the measured ordering temperature for 7 of 9 in our first test but only 1 of 11 in a second, where it gave 0.1 to 2 times the measured one, and it was far too high for a ferromagnetic iodide."}, "notes": ["The couplings are from the energies of collinear orders, with the relaxed crystal held. 55 runs were made, in cells of up to 40 atoms. The k-meshes have 36 to 72 points.", "The Curie–Weiss temperature is much rougher than an ordering temperature, and can have the wrong sign where couplings compete.", "A coupling's neighbours are the number of such pairs that an atom of its first site has, on average.", "With the same couplings, quantum spins S would have mean-field and Curie–Weiss temperatures (S + 1)/S times as large as these classical ones.", "With a U the couplings and magnons may still be too strong. Classical spins order too low, which can hide that in the temperature.", "An element's sites are numbered as they come in the structure.", "The values leave out spin–orbit coupling.", "The remaining notes are on the crystal's structure and ground state.", "In our tests on oxides, the gap in r²SCAN with a U missed measured ones by 0.5 eV on average, and was about as often too wide as too narrow.", "r²SCAN+U can choose the wrong magnetic order, or give one to a crystal that really has none."], "caution": "Some of these results are doubtful; see the notes after them.", "values": {"curie_temperature_K": 209, "mean_field_temperature_K": 303, "curie_weiss_temperature_K": 303, "model_keeps_the_order": true, "magnon_bandwidth_meV": 78, "spin_wave_stiffness_meV_Å2": 93, "exchange_stiffness_pJ_per_m": 2.4, "mean_spins_with_what_they_induce_μB": {"Mn1": 4.0, "Mn2": 4.0}, "chief_couplings": [{"pair": "Mn1–Mn1", "distance_Å": 3.79, "neighbours": 1, "J_meV": 7.2}, {"pair": "Mn1–Mn1", "distance_Å": 3.85, "neighbours": 1, "J_meV": 6.1}, {"pair": "Mn2–Mn2", "distance_Å": 3.81, "neighbours": 1, "J_meV": 7.5}, {"pair": "Mn2–Mn2", "distance_Å": 3.83, "neighbours": 1, "J_meV": 5.9}, {"pair": "Mn1–Mn2", "distance_Å": 3.99, "neighbours": 1, "J_meV": 16.9}, {"pair": "Mn1–Mn2", "distance_Å": 4.01, "neighbours": 1, "J_meV": 17.7}, {"pair": "Mn1–Mn2", "distance_Å": 4.01, "neighbours": 1, "J_meV": 14.6}, {"pair": "Mn1–Mn2", "distance_Å": 4.03, "neighbours": 1, "J_meV": 15.7}]}, "structure": {"cell": {"a": 5.452, "b": 7.635, "c": 5.878, "beta": 90.28}, "sites": [["La", "1a", -0.0011, 0, -0.0049], ["Bi", "1a", 0.4787, 0, 0.4999], ["Bi", "1b", 0.4939, 0.5, 0.3665], ["Bi", "1b", 0.9777, 0.5, 0.8662], ["Mn", "2c", 0.4858, 0.252, 0.9324], ["Mn", "2c", 0.9862, 0.2506, 0.4349], ["O", "1a", 0.5635, 0, 0.9087], ["O", "1a", 0.8899, 0, 0.4121], ["O", "1b", 0.0803, 0.5, 0.46], ["O", "1b", 0.3894, 0.5, 0.9672], ["O", "2c", 0.1975, 0.2133, 0.751], ["O", "2c", 0.2724, 0.2048, 0.2533], ["O", "2c", 0.6976, 0.2928, 0.6153], ["O", "2c", 0.7745, 0.2936, 0.1138]], "relaxed_in": "r²SCAN+U (U = 1.7 eV on Mn)", "starting_structure": "a calculated one from the Alexandria database"}, "ground_state": {"method": "r²SCAN+U", "program": "dft", "energy_above_hull_meV_per_atom": 27, "magnetic_order": "ferromagnetic"}, "notes_on_the_results": {"notes": ["They are fitted to E = −Σ J e·e over pairs of unit vectors, so a positive J favours parallel spins. There are 30 couplings, out to 7.6 Å, which take in those of longer bonds. Of the couplings, 22 are too small to tell from none, and taken as none. The fit misses the energies by 1.7 meV per spin, where those energies span 83 meV per spin. So large a misfit could hide weak couplings that matter, so the results are rough.", "All of one atom's couplings add up to: Mn1 +78.2, Mn2 +78.3 meV.", "In the model this order is stable against every small turn, so no spiral, canting or other order lies lower.", "The magnons are from linear spin-wave theory without anisotropy. Their stiffness is the geometric mean of three principal values that run from 48 to 140 meV Å².", "The remaining notes are on the crystal's structure and ground state.", "The gap depends on the magnetic order: on the k-points of the final runs in r²SCAN+U, an order with opposed spins at +11.2 meV per Mn has a gap about 1.0 eV wider than the given order's."]}, "run_times": {"this_property": ["r²SCAN+U single point, 55 runs (spin-polarised): from 15 s (20 atoms, 72 k-points) to 68 s (40 atoms, 45 k-points) on 16 vCPUs, summing to 28 min.", "UppASD, classical Heisenberg Monte Carlo temperature scan with the model's ground state and spin waves (4 spins and 12 couplings per cell, supercells of some thousands of spins): 29 s on 16 vCPUs (AMD EPYC).", "Together these used 7.7 vCPU-hours."]}}